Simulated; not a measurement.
{"formula": "MgH4C4O6", "space_group": "I222", "property": "electronic permittivity and Born charges", "method": {"name": "HSE06 perturbation theory, with the ions held, on the structure from r²SCAN", "program": "dft", "known_error": "In our tests of HSE06 on 19 crystals without moments, the electronic permittivity was typically 2% from the measured one, and at worst 35% too low, but no tested crystal was molecular or hydrogen-bonded."}, "notes": ["The indices and the reflectance, at normal incidence, hold well below the gap and above the vibrations, and the polarisability is by Clausius and Mossotti's relation. A single permittivity is a mean over directions, and the single index and the reflectance follow from the mean electronic permittivity. The principal indices are listed lowest first, and the birefringence is their spread.", "Tensors have x along a and y in the plane of a and b, and a Born tensor is that of the atom at its site's listed position, with a row for each direction of the field. An element's sites are numbered in the structure's order.", "The structure's stability wasn't tested in HSE06.", "The remaining notes are on the crystal's structure and ground state.", "Another structure of this formula may hold other molecules, as an isomer does, and then isn't a form of the same compound.", "The gap in r²SCAN is typically 20 to 30% too narrow, by our tests."], "caution": "The crystal's structure or ground state is in some doubt; see the notes after the results.", "values": {"electronic_permittivity": 2.48, "refractive_index": 1.58, "principal_refractive_indices": [1.549, 1.574, 1.605], "birefringence": 0.056, "reflectance_below_the_gap": 0.05, "electronic_polarisability_Å3_per_formula_unit": 10.5, "electronic_permittivity_tensor": [[2.48, 0, 0], [0, 2.57, 0], [0, 0, 2.4]], "born_charges_e": [{"site": "Mg", "mean": 2.24, "tensor": [[1.89, 0.12, 0], [0.12, 2.74, 0], [0, 0, 2.1]]}, {"site": "H1", "mean": 0.11, "tensor": [[0.05, 0.08, -0.01], [0.02, 0.15, 0.03], [0, 0.04, 0.13]]}, {"site": "H2", "mean": 0.55, "tensor": [[0.96, 0.05, -0.24], [0.06, 0.24, -0.04], [-0.14, -0.05, 0.45]]}, {"site": "C1", "mean": 0.36, "tensor": [[0.35, -0.53, 0.31], [-0.42, 0.5, -0.22], [0.44, -0.18, 0.23]]}, {"site": "C2", "mean": 1.62, "tensor": [[1.34, 0.14, -0.57], [0.2, 2.53, 0.36], [-0.91, 0.14, 1.0]]}, {"site": "O1", "mean": -0.98, "tensor": [[-1.16, 0.34, -0.19], [0.26, -0.91, 0.2], [-0.14, 0.29, -0.88]]}, {"site": "O2", "mean": -1.37, "tensor": [[-1.16, -0.42, -0.33], [-0.69, -1.99, -0.24], [-0.36, -0.17, -0.94]]}, {"site": "O3", "mean": -1.41, "tensor": [[-1.32, 0.09, -0.15], [0.29, -1.88, 0.51], [-0.3, 0.34, -1.04]]}]}, "structure": {"cell": {"a": 5.014, "b": 9.224, "c": 11.443}, "sites": [["Mg", "4i", 0, 0, 0.2143], ["H", "8k", 0.1712, 0.3632, 0.0775], ["H", "8k", 0.13, 0.3402, 0.6188], ["C", "8k", 0.0478, 0.2673, 0.0639], ["C", "8k", 0.195, 0.2774, 0.8571], ["O", "8k", 0.192, 0.1372, 0.0895], ["O", "8k", 0.1977, 0.1014, 0.3466], ["O", "8k", 0.2194, 0.3392, 0.3117]], "relaxed_in": "r²SCAN", "starting_structure": "a measured one from the Crystallography Open Database"}, "ground_state": {"method": "r²SCAN", "program": "dft", "energy_above_hull_meV_per_atom": 146, "magnetic_order": "none"}, "notes_on_the_results": {"notes": ["The remaining notes are on the crystal's structure and ground state.", "Its volume ends 7% smaller than in the measured structure from which it began, which is beyond the usual error.", "Another structure of this formula, a measured one (COD 4504376) in space group C2/c, lies 9 meV per atom below the crystal."]}, "run_times": {"this_property": ["HSE06 single point (30 atoms, 12 k-points): 15 s on 16 vCPUs (Intel Xeon).", "HSE06 DFPT permittivity and Born charges with their ground state (30 atoms, 12 k-points, further k-points of its own for the field's response): 66 s on 16 vCPUs (Intel Xeon).", "Together these used 22 vCPU-minutes."]}}